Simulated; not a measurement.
{"formula": "ZrAu3Zn6", "space_group": "P2_1/m", "property": "electric field gradients and quadrupole couplings", "method": {"name": "r²SCAN", "program": "dft", "known_error": "These runs use's own PAW data, which differ from the ground state's."}, "notes": ["The gradients are for atoms at rest. Vzz is the tensor's principal value of largest size. A coupling is the size of eQVzz/h, for the isotope's tabulated quadrupole moment Q (Stone, IAEA, INDC(NDS)-0833, 2021). A site's number counts its element's sites in the structure's order.", "Spin–orbit coupling is left out, which can move the gradients at and beside Au. In our tests it moved some heavy elements' by next to nothing, and Bi's in Bi₂Se₃ by over half."], "caution": "Some of these results are doubtful; see the notes after them.", "values": {"sites": {"Zr": {"Vzz_1e21_V_per_m2": -4.89, "asymmetry": 0.28, "isotope": "91Zr", "quadrupole_coupling_size_MHz": 20.8, "highest_NQR_line_MHz": 6.15}, "Au1": {"Vzz_1e21_V_per_m2": -20.0, "asymmetry": 0.36, "Vzz_axis": "towards a neighbouring Zn", "isotope": "197Au", "quadrupole_coupling_size_MHz": 264, "highest_NQR_line_MHz": 135}, "Au2": {"Vzz_1e21_V_per_m2": 19.1, "asymmetry": 0.77, "Vzz_axis": "along b", "isotope": "197Au", "quadrupole_coupling_size_MHz": 252, "highest_NQR_line_MHz": 138}, "Au3": {"Vzz_1e21_V_per_m2": 13.4, "asymmetry": 0.91, "Vzz_axis": "along b", "isotope": "197Au", "quadrupole_coupling_size_MHz": 178, "highest_NQR_line_MHz": 100}, "Zn1": {"Vzz_1e21_V_per_m2": -1.99, "asymmetry": 0.32, "isotope": "67Zn", "quadrupole_coupling_size_MHz": 5.86, "highest_NQR_line_MHz": 1.73}, "Zn2": {"Vzz_1e21_V_per_m2": -2.35, "asymmetry": 0.23, "isotope": "67Zn", "quadrupole_coupling_size_MHz": 6.93, "highest_NQR_line_MHz": 2.06}, "Zn3": {"Vzz_1e21_V_per_m2": 4.9, "asymmetry": 0.35, "isotope": "67Zn", "quadrupole_coupling_size_MHz": 14.5, "highest_NQR_line_MHz": 4.24}, "Zn4": {"Vzz_1e21_V_per_m2": -2.32, "asymmetry": 0.92, "isotope": "67Zn", "quadrupole_coupling_size_MHz": 6.85, "highest_NQR_line_MHz": 1.83}, "Zn5": {"Vzz_1e21_V_per_m2": 4.24, "asymmetry": 0.4, "isotope": "67Zn", "quadrupole_coupling_size_MHz": 12.5, "highest_NQR_line_MHz": 3.64}, "Zn6": {"Vzz_1e21_V_per_m2": 2.14, "asymmetry": 0.24, "isotope": "67Zn", "quadrupole_coupling_size_MHz": 6.31, "highest_NQR_line_MHz": 1.87}}}, "structure": {"cell": {"a": 8.7, "b": 3.39, "c": 11.663, "beta": 104.7}, "sites": [["Zr", "2e", 0.0263, 0.25, 0.2567], ["Au", "2e", 0.318, 0.25, 0.4328], ["Au", "2e", 0.6432, 0.25, 0.178], ["Au", "2e", 0.8772, 0.25, 0.9167], ["Zn", "2e", 0.1907, 0.25, 0.6559], ["Zn", "2e", 0.1876, 0.25, 0.9173], ["Zn", "2e", 0.3415, 0.25, 0.212], ["Zn", "2e", 0.5787, 0.25, 0.9403], ["Zn", "2e", 0.59, 0.25, 0.3893], ["Zn", "2e", 0.9001, 0.25, 0.5288]], "relaxed_in": "r²SCAN", "starting_structure": "a calculated one from the Alexandria database"}, "ground_state": {"method": "r²SCAN", "program": "dft", "energy_above_hull_meV_per_atom": 63, "magnetic_order": "none"}, "notes_on_the_results": {"notes": ["By Löwdin's projections in the DFT code, Au1's d orbitals hold 9.73 electrons, and dxy + dx²−y² − (dxz + dyz)/2 − dz² is +0.01, with z along the axis of Vzz; Au2's d orbitals hold 9.75 electrons, and dxy + dx²−y² − (dxz + dyz)/2 − dz² is −0.04, with z along the axis of Vzz; Au3's d orbitals hold 9.70 electrons, and dxy + dx²−y² − (dxz + dyz)/2 − dz² is −0.01, with z along the axis of Vzz. These counts move charge from anions to cations, so they compare only between sites with like neighbours, and to about 0.03 electron. A positive imbalance makes Vzz more positive, but uneven p orbitals, which aren't counted, often outweigh it.", "The gradient at Au1, Au2 and Au3 is less sure than the known error says. Those of linear gold(I) were 11 to 38% too small, and those of square-planar gold(III) up to 1.9 mm/s off, most of all where the measured one is near zero.", "At Zr, Zn1, Zn2, Zn3, Zn4, Zn5 and Zn6, a coarser mesh of k-points may change the gradient by up to a quarter, or by 0.04 × 10²¹ V/m² where it is small.", "Where the asymmetry is near 1, Vzz's sign and axis say little."]}, "run_times": {"this_property": ["r²SCAN single point with electric field gradients (20 atoms, 560 k-points): 62 s on 16 vCPUs (Intel Xeon).", "r²SCAN single point with electric field gradients on a coarser k-mesh as a check (20 atoms, 264 k-points): 3.5 min on 4 vCPUs (Intel Xeon).", "r²SCAN single point (20 atoms, 264 k-points): 47 s on 16 vCPUs (Intel Xeon).", "Together these used 43 vCPU-minutes."]}}